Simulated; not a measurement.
{"formula": "ZrPtGa", "space_group": "P-62m", "property": "vacancy", "of": {"defect": "Pt vacancy", "charge": 0}, "method": {"name": "r²SCAN supercell, relaxed in a fixed cell", "program": "dft", "known_error": "In 25 pure metals the vacancy's energy was 0.3 eV from the measured one on average and up to 1.1 eV off; no alloy or metallic compound was checked, and of magnetic compounds only two oxides, whose O vacancies were 0.3 and 0.9 eV too high."}, "notes": ["An element's sites are numbered in the order in which the structure lists them.", "The values leave out spin–orbit coupling.", "The remaining notes are on the crystal's structure and ground state.", "A real form can lie above another if it is made at high pressure or temperature. DFT can also misrank two forms, as r²SCAN puts rutile above anatase, and hcp Co above bcc."], "structure": {"cell": {"a": 7.128, "c": 3.599}, "sites": [["Zr", "3f", 0.3964, 0, 0], ["Pt", "1a", 0, 0, 0], ["Pt", "2d", "1/3", "2/3", 0.5], ["Ga", "3g", 0.7358, 0, 0.5]], "relaxed_in": "r²SCAN", "starting_structure": "a calculated one from the Materials Project"}, "values": {"formation_energy_with_its_atom_put_in_its_element_eV": null, "element_as": null, "change_of_net_moment_muB": null}, "ground_state": {"method": "r²SCAN", "program": "dft", "energy_above_hull_meV_per_atom": 9, "magnetic_order": "none"}, "notes_on_the_results": {"notes": ["Its energy isn't settled. The crystal itself has a lower form, into which the defect lets it relax. With the atom put back, the supercell of 54 atoms relaxes to 8 meV per atom under the crystal, or 0.45 eV in all. There Pt has moved furthest, by 0.23 Å, and to within 0.1 Å the space group is P-62c. In a metal, so small a gain may come from the sampling of k-points. In a supercell of 54 atoms that repeats every 10.1 Å, the calculation gave 3.48 eV for the vacancy on Pt2, against fcc Pt (space group Fm-3m). The vacancy is set against the supercell relaxed without it, which lies 0.45 eV under the undistorted crystal. A lone vacancy's energy in this crystal may be very different, so nothing here counts as a value. A learned potential (PET-OMat) finds the crystal itself ready to distort, as DFT does, so DFT started from the undistorted crystal. Other minima weren't looked for, and one may be lower.", "The remaining notes are on the crystal's structure and ground state.", "The crystal lies 9 meV per atom above another structure of this formula, one from the Materials Project in space group P-62c."]}, "run_times": {"this_property": ["The learned potential PET-OMat, relaxations of a supercell with a vacancy (53 atoms, 2 defect positions): 44 s on 16 vCPUs (Intel Xeon).", "r²SCAN relaxation in a fixed cell, 3 runs (3×3×3 k-mesh): from 62 s (53 atoms, 6 steps) to 99 s (53 atoms, 7 steps) on 16 vCPUs (Intel Xeon), summing to 3.9 min.", "r²SCAN single point, 8 runs: from 47 s (53 atoms, 3×3×3 k-mesh, spin-polarised) to 5.3 min (54 atoms, 175 k-points) on 16 vCPUs (Intel Xeon), summing to 17 min.", "r²SCAN single point (9 atoms, 162 k-points): 15 s on 4 vCPUs (Intel Xeon).", "Together these used 5.7 vCPU-hours.", "Its runs, timed or not, include those on the perfect crystal, but not any shared ones behind its element's energy."]}}